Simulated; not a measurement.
{"formula": "Mg(OH)2", "space_group": "P-3m1", "property": "relaxed structure and ground state", "method": {"name": "optB88-vdW", "program": "VASP 6.6.1", "in_general": "The crystal is relaxed with density functional theory in VASP, a plane-wave PAW code, using optB88-vdW, a nonlocal van der Waals functional, with spin. DFT starts from a learned potential's guess (PET-MAD or PET-OMat) where that lies near the starting structure, and from the starting structure too where the guess goes far. A few collinear magnetic orders are tried wherever a moment survives, and the relaxation keeps the starting symmetry unless such an order lowers it. All this is at 0 K, for perfectly ordered crystals, without zero-point energy, spin–orbit coupling or a Hubbard U. VASP gives the energies, forces and stresses, and our own optimiser moves the atoms and the cell, with the stress corrected for the finite cutoff."}, "values": {"volume_Å3_per_atom": 8.15, "density_g_per_cm3": 2.38, "formation_energy_eV_per_atom": -1.878, "band_gap_eV": 4.45, "least_direct_gap_eV": 4.45, "magnetic_order": "none"}, "structure": {"cell": {"a": 3.164, "c": 4.699}, "sites": [["Mg", "1a", 0, 0, 0], ["O", "2d", "1/3", "2/3", 0.2216], ["H", "2d", "1/3", "2/3", 0.4279]], "relaxed_in": "optB88-vdW", "starting_structure": "a measured one from the Crystallography Open Database", "before_relaxation": {"space_group": "P-3m1", "cell": {"a": 3.142, "c": 4.766}, "sites": [["Mg", "1a", 0, 0, 0], ["O", "2d", "1/3", "2/3", 0.2216], ["H", "2d", "1/3", "2/3", 0.4303]]}}, "measured": ["Measured at an unlisted temperature: a = 3.142 Å and c = 4.766 Å (Neues Jahrbuch für Mineralogie. Monatshefte, page 137, 1967; COD 1000054). The relaxed volume is the same. In the measured cell, the relaxed fractional coordinates put every atom within 0.02 Å of its measured place."], "notes_on_the_results": {"notes": ["Relaxed Mg(OH)₂: space group P-3m1, 5 atoms in the primitive cell, 8.15 Å³ per atom, 2.38 g/cm³", "Neighbours: Mg has 6 O at 2.10 Å [MgO₆ octahedron, angles 82 to 98°]. O has 1 H at 0.97 Å and 3 Mg at 2.10 Å. H has 1 O at 0.97 Å, and faces 3 O at 2.46 Å (O–H···O 132°). The shortest Mg–Mg distance is 3.16 Å.", "The strongest bonds, judged by their lengths, form layers, and the shortest contact between those is H–H at 1.95 Å. Between atoms other than H it is O–O at 3.19 Å.", "Formation energy: −1.878 eV per atom, from hcp Mg (space group P6_3/mmc), O₂ molecules and H₂ molecules.", "Magnetism: no moments survive from a start with parallel spins.", "Band gap (optB88-vdW): 4.45 eV, direct, at Γ."]}, "run_times": {"this_calculation": ["VASP, optB88-vdW single point (5 atoms, 144 k-points, spin-polarised, light settings): 17 s on 16 vCPUs (AMD EPYC).", "The learned potential PET-OMat, finite-difference Hessian to precondition DFT's relaxation, 2 runs (5 atoms): 9 s each on 4 vCPUs (AMD EPYC).", "VASP, optB88-vdW relaxation, 2 runs (5 atoms): 25 s (144 k-points, 4 steps) and 53 s (576 k-points, 3 steps) on 16 vCPUs.", "VASP, optB88-vdW single point with band energies (5 atoms, 245 k-points, bands at 196 k-points): 34 s on 16 vCPUs (AMD EPYC).", "Together these used 36 vCPU-minutes."]}}